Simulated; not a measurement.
{"formula": "PbInTiBr6", "space_group": "P1", "property": "effective masses", "method": {"name": "r²SCAN+U+rVV10 without spin–orbit coupling or phonons, as the bare bands' conductivity masses, averaged over each edge's carriers at 300 K", "program": "The DFT code and BoltzTraP2 26.3.1"}, "notes": ["A carrier's mass is the harmonic mean over directions.", "The distance to the next band is the least at one k-point, among the states within 0.1 eV of the edge.", "A density-of-states mass is that of one band with both spins which would hold as many carriers.", "Spin–orbit coupling on its heavy atoms can change the masses markedly.", "The moments are held in their order, which a real crystal may have lost at 300 K. Another order, even of nearly the same energy, can halve or double a heavy mass.", "These masses can depend strongly on the U, and with the same U two codes differed by a quarter in one of our tests. Real carriers in such a crystal may hop as small polarons, which are left out.", "Coordinates of k are in the reciprocal axes of the conventional cell.", "The remaining notes are on the crystal's structure and ground state.", "In our tests on five chlorides and bromides, the gap in r²SCAN with a U was up to 1.5 eV too narrow.", "r²SCAN+U+rVV10 can choose the wrong magnetic order, or give one to a crystal that really has none.", "A U can give moments to a compound with one d electron that really has none, as it does the metal SrVO₃, and VO₂, whose ions really pair.", "With a U, an order of the d orbitals can distort a crystal far more than it really does."], "caution": "Some of these results are doubtful; see the notes after them.", "values": {"electron_mass_mₑ": 6.8, "electron_masses_by_direction_mₑ": {"at 15° from c": 4.5, "at 16° from [1−11]": 8.9, "at 10° from [110]": 9.7}, "electron_mass_within_layers_mₑ": 6.2, "electron_density_of_states_mass_mₑ": 6.3, "effective_density_of_conduction_states_at_300_K_per_cm3": 4e+20, "conduction_bottom_at": "near k = (−0.39, 0.29, 0.08)", "distance_to_the_next_conduction_band_of_its_spin_eV": 0.01, "distance_to_the_conduction_bottom_of_the_other_spin_eV": 0.6, "hole_mass_mₑ": 2.3, "hole_masses_by_direction_mₑ": {"at 22° from [11−1]": 1.5, "at 25° from [1−11]": 2.2, "at 11° from [111]": 6.2}, "hole_mass_within_layers_mₑ": 2.7, "hole_density_of_states_mass_mₑ": 2.1, "effective_density_of_valence_states_at_300_K_per_cm3": 7.6e+19, "valence_top_at": "zone-boundary point k = (0.5, 0, 0)", "distance_to_the_next_valence_band_of_its_spin_eV": 0.64, "distance_to_the_valence_top_of_the_other_spin_eV": 0.48}, "structure": {"cell": {"a": 6.011, "b": 7.243, "c": 7.259, "alpha": 60.75, "beta": 89.57, "gamma": 89.92}, "sites": [["Pb", "1a", 0, 0, 0], ["In", "1a", 0.7288, 0.6765, 0.6677], ["Ti", "1a", 0.9143, 0.3403, 0.3324], ["Br", "1a", 0.1425, 0.0015, 0.415], ["Br", "1a", 0.1446, 0.4245, 0.5742], ["Br", "1a", 0.1466, 0.5871, 0.9972], ["Br", "1a", 0.6597, 0.1143, 0.668], ["Br", "1a", 0.6611, 0.2346, 0.1123], ["Br", "1a", 0.6616, 0.6736, 0.2275]], "relaxed_in": "r²SCAN+U+rVV10 (U = 1.4 eV on Ti)", "starting_structure": "a calculated one from the Alexandria database"}, "ground_state": {"method": "r²SCAN+U+rVV10", "program": "dft", "energy_above_hull_meV_per_atom": 27, "magnetic_order": "ferromagnetic", "kind_of_order_is_decided_in_this_method": false}, "notes_on_the_results": {"notes": ["HSE06 puts the conduction bottom at Γ, so the electrons' masses may differ from these.", "The remaining notes are on the crystal's structure and ground state.", "The crystal's relaxation moved far from the starting structure.", "The crystal's relaxation began in space group P312 with 9 atoms in the primitive cell, and didn't keep that symmetry.", "The magnetic order is undecided, since the lowest states are too close to rank with confidence.", "The gap depends on the order: in r²SCAN+U+rVV10 and on the same k-points, another state, with opposed spins and no net moment, has a gap that is 0.13 eV wider."], "on_the_method": {"known_error": "We have no test on magnets or on bands as narrow as its electrons', whose masses depend strongly on the functional and the U, and whose real carriers often hop as small polarons."}}, "run_times": {"this_property": ["r²SCAN+U+rVV10 single point with band energies, 6 runs (9 atoms, 160 k-points, spin-polarised): from 26 s (bands at 2 k-points) to 80 s (bands at 320 k-points) on 16 vCPUs (Intel Xeon), summing to 5.9 min.", "BoltzTraP2, band interpolation and Boltzmann transport (9 atoms, 4 bands, 513 irreducible k-points): 6 s on 4 vCPUs (AMD EPYC).", "Together these used 95 vCPU-minutes."]}}